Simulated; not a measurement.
{"series": "H at the N vacancy of Al₀.₂₅Ga₀.₇₅N in a stack of Al₂O₃ on Al₀.₂₅Ga₀.₇₅N(0001), by its depth at interface 1, the Ga face, (0001), of Al₀.₂₅Ga₀.₇₅N under Al₂O₃", "what_changes": "its depth, and with it the local bonds and strain, which differ from site to site", "about": "These values are gathered from the members' own records, and the series may have further members that aren't given here. A pair of members is compared in the methods that have both. The methods disagree on it if two put it in opposite orders, each by more than any stated margin, and it's otherwise too close to tell if one is within that margin. Signs are counted likewise. A percentage is null where the mean size is within the margin. Agreement between methods doesn't show that they're right.", "quantities": [{"quantity": "the binding energy against the free atoms or radicals, in eV, with the Fermi level at mid-gap in Al₀.₂₅Ga₀.₇₅N", "methods_and_checks": ["Plane-wave PAW DFT, with waves that fade out about a cutoff of 510 eV and end at 561, the one k-point (¼, ¼, ¼) and 0.01 eV of Gaussian smearing. The meta-GGA r²SCAN and the screened hybrid HSE06 each relaxed all the atoms, at a fixed lattice. The learned potential PET-MAD proposed the forms. Each defect is in its lowest held charge, and a group such as OH is whole unless a note says otherwise. A layer's band edges are calculated apart, in the same functional on a k-mesh, and lined up by the potential at its inner atoms. They are the bulk material's, and lack a thin layer's confinement, though a monolayer's are those of the lone sheet. A crystal's have r²SCAN's shift from spin–orbit coupling, which nothing else has, and a glass's lie in the tails of its bands. Against 10 measured activation energies of H₂'s reaction with dangling bonds and of the H's loss, with zero-point terms, HSE06 was 0.35 eV off on average (16% of their size). That missed our marks, but beat predicting no change between like cases. The others' mean misses were: HISS 0.36 eV (17%), r²SCAN 0.39 eV (18%). At the Si and Ge of a channel, its barriers counted from H₂ in the gas were on average 0.33 eV too low (21%), and its energies to free an H atom 0.48 eV too high (18%). Some of the measured barriers count from H₂ dissolved in the oxide, which could move that first error by 0.1 eV (6%) either way. Those are all in Si, SiGe, SiC or SiO₂, and no other material's, passivant's or step's energy was checked. r²SCAN's anharmonic X–H stretches were on average 2.6% from 12 measured ones, some of them on free surfaces. That failed our check, as it did no better between like cases than predicting no change. Against 10 measured levels of dangling bonds at Si and SiC under SiO₂, HSE06 was 0.58 eV off on average (28% of the gap). That failed our check, as it did no better between like cases than predicting no change. On Si its +1/0 levels were on average 0.31 eV too low (28%), and its 0/−1 levels 0.13 eV too high (12%). On SiC those of a C adatom over a second-layer C, which may not be the measured centre, were 2.01 eV too high (62%). On the hollow site, which was tried afterwards, its +1/0 level was 0.43 eV too low (13%), and its 0/−1 level 0.92 eV too high (28%). Against 46 measured levels of main-group defects in bulk crystals, placed in the middle of such stacks' channels, HSE06 gave a value for 43, and was 0.13 eV off on average (7% of the gap). That missed our marks, but beat predicting no change between like cases. Against 24 measured levels of transition metals placed likewise, HSE06 was 0.18 eV off on average (13% of the gap). That passed our check. Against 9 measured levels in insulators, which are less surely assigned, HSE06 gave a value for 7, and was 0.54 eV off on average (8% of the insulator's calculated gap), mostly too low. That missed our marks, but beat predicting no change between like cases. Against 36 measured valence offsets at insulators, HSE06 was 0.73 eV off on average (36% of their size), mostly too low. That missed our marks, but beat predicting no change between like cases. HSE06's isotropic hyperfine couplings were a median of 22% from 9 measured ones. That missed our marks, but beat predicting no change between like cases. For Al₂O₃ on Al₀.₂₅Ga₀.₇₅N(0001), the HSE06 barrier for holes from Al₀.₂₅Ga₀.₇₅N into amorphous Al₂O₃, at its (0001) face, is 0.77 eV (77%) under the median of 2 laboratories' measurements. For Al₂O₃ on Al₀.₂₅Ga₀.₇₅N(0001), the HSE06 barrier for electrons from Al₀.₂₅Ga₀.₇₅N into amorphous Al₂O₃, at its (0001) face, is 0.64 eV (30%) under one laboratory's measurement. On Al₂O₃ on Al₀.₂₅Ga₀.₇₅N(0001): The disorder of so small a cell leaves a built-in field of about 0.6 V/nm in the film, in HSE06, which shifts its levels with depth. The Al₂O₃ has partly ordered, following the crystal, with its O in five planes, so it is no true glass, though its band edges are taken as the glass's."], "members": [{"member": "at a depth of 1.5 Å (N122, which was bonded to three Ga and one Al)", "note": "At mid-gap HSE06 has the charge +3 when bare, and +4 with the passivant. In HSE06's charge +4 the passivant has left the vacancy's neighbours, and bonds only to O171. The stack's own O155 lies within 1.2 Å of the vacant site, so that charge's energies and levels aren't those of an open vacancy. In HSE06's charge +3 the passivant has left the vacancy's neighbours, and bonds only to O152. The stack's own O155 lies within 1.2 Å of the vacant site, so that charge's energies and levels aren't those of an open vacancy. In HSE06's charge +2 the passivant has left the vacancy's neighbours, and bonds only to O152. The stack's own O155 lies within 1.2 Å of the vacant site, so that charge's energies and levels aren't those of an open vacancy. This site's other passivants may count from the higher form, so their energies needn't compare with these. Bare: In HSE06's charge +3, +2 and +1 a neighbouring O has moved into the vacant site and left its own, which makes another defect. So a level between such a charge and another joins two different defects. Bare: In HSE06 these atoms have left their sites in the clean stack, by up to 2.6 Å: in charge +3, O181. The energies and levels of such a charge include that rearrangement. With the passivant: In HSE06 these atoms have left their sites in the clean stack, by up to 3.1 Å: in charge +4, O181; in charge +3 and +2, O155; in charge 0, −1 and −2, H286. The energies and levels of such a charge include that rearrangement."}, {"member": "at a depth of 4.0 Å (N92, which was bonded to two Al and two Ga)", "note": "At mid-gap HSE06 has the charge +1 when bare, and +2 with the passivant. In HSE06's charge +4 the passivant has left the vacancy's neighbours, and bonds only to N103. That charge's energies and levels are those of the open vacancy with the passivant beside it. In HSE06's charge +3 the passivant has left the vacancy's neighbours, and bonds only to N103. That charge's energies and levels are those of the open vacancy with the passivant beside it. In HSE06's charge +2 the passivant is beyond a covalent bond's length from every atom of the stack. With the passivant: In HSE06 these atoms have left their sites in the clean stack, by up to 1.7 Å: in charge 0, −1 and −2, H286. The energies and levels of such a charge include that rearrangement.", "HSE06": 2.24, "HISS": 2.36, "r²SCAN": 2.18}, {"member": "at a depth of 6.6 Å (N65, which was bonded to three Ga and one Al)", "note": "At mid-gap HSE06 has the charge +1 when bare, and +2 with the passivant. In HSE06's charge +2 the passivant is beyond a covalent bond's length from every atom of the stack.", "HSE06": 2.09, "HISS": 2.21, "r²SCAN": 2.04}]}, {"quantity": "the energy that passivation takes up, in eV, with atoms exchanged with their elements and the Fermi level at mid-gap in Al₀.₂₅Ga₀.₇₅N", "methods_and_checks": ["Plane-wave PAW DFT, with waves that fade out about a cutoff of 510 eV and end at 561, the one k-point (¼, ¼, ¼) and 0.01 eV of Gaussian smearing. The meta-GGA r²SCAN and the screened hybrid HSE06 each relaxed all the atoms, at a fixed lattice. The learned potential PET-MAD proposed the forms. Each defect is in its lowest held charge, and a group such as OH is whole unless a note says otherwise. A layer's band edges are calculated apart, in the same functional on a k-mesh, and lined up by the potential at its inner atoms. They are the bulk material's, and lack a thin layer's confinement, though a monolayer's are those of the lone sheet. A crystal's have r²SCAN's shift from spin–orbit coupling, which nothing else has, and a glass's lie in the tails of its bands. Against 10 measured activation energies of H₂'s reaction with dangling bonds and of the H's loss, with zero-point terms, HSE06 was 0.35 eV off on average (16% of their size). That missed our marks, but beat predicting no change between like cases. The others' mean misses were: HISS 0.36 eV (17%), r²SCAN 0.39 eV (18%). At the Si and Ge of a channel, its barriers counted from H₂ in the gas were on average 0.33 eV too low (21%), and its energies to free an H atom 0.48 eV too high (18%). Some of the measured barriers count from H₂ dissolved in the oxide, which could move that first error by 0.1 eV (6%) either way. Those are all in Si, SiGe, SiC or SiO₂, and no other material's, passivant's or step's energy was checked. r²SCAN's anharmonic X–H stretches were on average 2.6% from 12 measured ones, some of them on free surfaces. That failed our check, as it did no better between like cases than predicting no change. Against 10 measured levels of dangling bonds at Si and SiC under SiO₂, HSE06 was 0.58 eV off on average (28% of the gap). That failed our check, as it did no better between like cases than predicting no change. On Si its +1/0 levels were on average 0.31 eV too low (28%), and its 0/−1 levels 0.13 eV too high (12%). On SiC those of a C adatom over a second-layer C, which may not be the measured centre, were 2.01 eV too high (62%). On the hollow site, which was tried afterwards, its +1/0 level was 0.43 eV too low (13%), and its 0/−1 level 0.92 eV too high (28%). Against 46 measured levels of main-group defects in bulk crystals, placed in the middle of such stacks' channels, HSE06 gave a value for 43, and was 0.13 eV off on average (7% of the gap). That missed our marks, but beat predicting no change between like cases. Against 24 measured levels of transition metals placed likewise, HSE06 was 0.18 eV off on average (13% of the gap). That passed our check. Against 9 measured levels in insulators, which are less surely assigned, HSE06 gave a value for 7, and was 0.54 eV off on average (8% of the insulator's calculated gap), mostly too low. That missed our marks, but beat predicting no change between like cases. Against 36 measured valence offsets at insulators, HSE06 was 0.73 eV off on average (36% of their size), mostly too low. That missed our marks, but beat predicting no change between like cases. HSE06's isotropic hyperfine couplings were a median of 22% from 9 measured ones. That missed our marks, but beat predicting no change between like cases. For Al₂O₃ on Al₀.₂₅Ga₀.₇₅N(0001), the HSE06 barrier for holes from Al₀.₂₅Ga₀.₇₅N into amorphous Al₂O₃, at its (0001) face, is 0.77 eV (77%) under the median of 2 laboratories' measurements. For Al₂O₃ on Al₀.₂₅Ga₀.₇₅N(0001), the HSE06 barrier for electrons from Al₀.₂₅Ga₀.₇₅N into amorphous Al₂O₃, at its (0001) face, is 0.64 eV (30%) under one laboratory's measurement. On Al₂O₃ on Al₀.₂₅Ga₀.₇₅N(0001): The disorder of so small a cell leaves a built-in field of about 0.6 V/nm in the film, in HSE06, which shifts its levels with depth. The Al₂O₃ has partly ordered, following the crystal, with its O in five planes, so it is no true glass, though its band edges are taken as the glass's."], "members": [{"member": "at a depth of 1.5 Å (N122, which was bonded to three Ga and one Al)", "note": "At mid-gap HSE06 has the charge +3 when bare, and +4 with the passivant. In HSE06's charge +4 the passivant has left the vacancy's neighbours, and bonds only to O171. The stack's own O155 lies within 1.2 Å of the vacant site, so that charge's energies and levels aren't those of an open vacancy. In HSE06's charge +3 the passivant has left the vacancy's neighbours, and bonds only to O152. The stack's own O155 lies within 1.2 Å of the vacant site, so that charge's energies and levels aren't those of an open vacancy. In HSE06's charge +2 the passivant has left the vacancy's neighbours, and bonds only to O152. The stack's own O155 lies within 1.2 Å of the vacant site, so that charge's energies and levels aren't those of an open vacancy. This site's other passivants may count from the higher form, so their energies needn't compare with these. Bare: In HSE06's charge +3, +2 and +1 a neighbouring O has moved into the vacant site and left its own, which makes another defect. So a level between such a charge and another joins two different defects. Bare: In HSE06 these atoms have left their sites in the clean stack, by up to 2.6 Å: in charge +3, O181. The energies and levels of such a charge include that rearrangement. With the passivant: In HSE06 these atoms have left their sites in the clean stack, by up to 3.1 Å: in charge +4, O181; in charge +3 and +2, O155; in charge 0, −1 and −2, H286. The energies and levels of such a charge include that rearrangement.", "HISS": 0.7}, {"member": "at a depth of 4.0 Å (N92, which was bonded to two Al and two Ga)", "note": "At mid-gap HSE06 has the charge +1 when bare, and +2 with the passivant. In HSE06's charge +4 the passivant has left the vacancy's neighbours, and bonds only to N103. That charge's energies and levels are those of the open vacancy with the passivant beside it. In HSE06's charge +3 the passivant has left the vacancy's neighbours, and bonds only to N103. That charge's energies and levels are those of the open vacancy with the passivant beside it. In HSE06's charge +2 the passivant is beyond a covalent bond's length from every atom of the stack. With the passivant: In HSE06 these atoms have left their sites in the clean stack, by up to 1.7 Å: in charge 0, −1 and −2, H286. The energies and levels of such a charge include that rearrangement.", "HSE06": 0.03, "HISS": -0.1, "r²SCAN": 0.15}, {"member": "at a depth of 6.6 Å (N65, which was bonded to three Ga and one Al)", "note": "At mid-gap HSE06 has the charge +1 when bare, and +2 with the passivant. In HSE06's charge +2 the passivant is beyond a covalent bond's length from every atom of the stack.", "HSE06": 0.17, "HISS": 0.06, "r²SCAN": 0.3}]}, {"quantity": "the level +4/+3 with the passivant, in eV over the valence edge of Al₀.₂₅Ga₀.₇₅N", "methods_and_checks": ["Plane-wave PAW DFT, with waves that fade out about a cutoff of 510 eV and end at 561, the one k-point (¼, ¼, ¼) and 0.01 eV of Gaussian smearing. The meta-GGA r²SCAN and the screened hybrid HSE06 each relaxed all the atoms, at a fixed lattice. The learned potential PET-MAD proposed the forms. Each defect is in its lowest held charge, and a group such as OH is whole unless a note says otherwise. A layer's band edges are calculated apart, in the same functional on a k-mesh, and lined up by the potential at its inner atoms. They are the bulk material's, and lack a thin layer's confinement, though a monolayer's are those of the lone sheet. A crystal's have r²SCAN's shift from spin–orbit coupling, which nothing else has, and a glass's lie in the tails of its bands. Against 10 measured activation energies of H₂'s reaction with dangling bonds and of the H's loss, with zero-point terms, HSE06 was 0.35 eV off on average (16% of their size). That missed our marks, but beat predicting no change between like cases. The others' mean misses were: HISS 0.36 eV (17%), r²SCAN 0.39 eV (18%). At the Si and Ge of a channel, its barriers counted from H₂ in the gas were on average 0.33 eV too low (21%), and its energies to free an H atom 0.48 eV too high (18%). Some of the measured barriers count from H₂ dissolved in the oxide, which could move that first error by 0.1 eV (6%) either way. Those are all in Si, SiGe, SiC or SiO₂, and no other material's, passivant's or step's energy was checked. r²SCAN's anharmonic X–H stretches were on average 2.6% from 12 measured ones, some of them on free surfaces. That failed our check, as it did no better between like cases than predicting no change. Against 10 measured levels of dangling bonds at Si and SiC under SiO₂, HSE06 was 0.58 eV off on average (28% of the gap). That failed our check, as it did no better between like cases than predicting no change. On Si its +1/0 levels were on average 0.31 eV too low (28%), and its 0/−1 levels 0.13 eV too high (12%). On SiC those of a C adatom over a second-layer C, which may not be the measured centre, were 2.01 eV too high (62%). On the hollow site, which was tried afterwards, its +1/0 level was 0.43 eV too low (13%), and its 0/−1 level 0.92 eV too high (28%). Against 46 measured levels of main-group defects in bulk crystals, placed in the middle of such stacks' channels, HSE06 gave a value for 43, and was 0.13 eV off on average (7% of the gap). That missed our marks, but beat predicting no change between like cases. Against 24 measured levels of transition metals placed likewise, HSE06 was 0.18 eV off on average (13% of the gap). That passed our check. Against 9 measured levels in insulators, which are less surely assigned, HSE06 gave a value for 7, and was 0.54 eV off on average (8% of the insulator's calculated gap), mostly too low. That missed our marks, but beat predicting no change between like cases. Against 36 measured valence offsets at insulators, HSE06 was 0.73 eV off on average (36% of their size), mostly too low. That missed our marks, but beat predicting no change between like cases. HSE06's isotropic hyperfine couplings were a median of 22% from 9 measured ones. That missed our marks, but beat predicting no change between like cases. For Al₂O₃ on Al₀.₂₅Ga₀.₇₅N(0001), the HSE06 barrier for holes from Al₀.₂₅Ga₀.₇₅N into amorphous Al₂O₃, at its (0001) face, is 0.77 eV (77%) under the median of 2 laboratories' measurements. For Al₂O₃ on Al₀.₂₅Ga₀.₇₅N(0001), the HSE06 barrier for electrons from Al₀.₂₅Ga₀.₇₅N into amorphous Al₂O₃, at its (0001) face, is 0.64 eV (30%) under one laboratory's measurement. On Al₂O₃ on Al₀.₂₅Ga₀.₇₅N(0001): The disorder of so small a cell leaves a built-in field of about 0.6 V/nm in the film, in HSE06, which shifts its levels with depth. The Al₂O₃ has partly ordered, following the crystal, with its O in five planes, so it is no true glass, though its band edges are taken as the glass's."], "members": [{"member": "at a depth of 1.5 Å (N122, which was bonded to three Ga and one Al)", "note": "In HSE06 these two charges are never the lowest together. In HSE06's charge +4 the passivant has left the vacancy's neighbours, and bonds only to O171. The stack's own O155 lies within 1.2 Å of the vacant site, so that charge's energies and levels aren't those of an open vacancy. In HSE06's charge +3 the passivant has left the vacancy's neighbours, and bonds only to O152. The stack's own O155 lies within 1.2 Å of the vacant site, so that charge's energies and levels aren't those of an open vacancy. In HSE06's charge +2 the passivant has left the vacancy's neighbours, and bonds only to O152. The stack's own O155 lies within 1.2 Å of the vacant site, so that charge's energies and levels aren't those of an open vacancy. This site's other passivants may count from the higher form, so their energies needn't compare with these. Bare: In HSE06's charge +3, +2 and +1 a neighbouring O has moved into the vacant site and left its own, which makes another defect. So a level between such a charge and another joins two different defects. Bare: In HSE06 these atoms have left their sites in the clean stack, by up to 2.6 Å: in charge +3, O181. The energies and levels of such a charge include that rearrangement. With the passivant: In HSE06 these atoms have left their sites in the clean stack, by up to 3.1 Å: in charge +4, O181; in charge +3 and +2, O155; in charge 0, −1 and −2, H286. The energies and levels of such a charge include that rearrangement."}, {"member": "at a depth of 4.0 Å (N92, which was bonded to two Al and two Ga)", "note": "In HSE06 these two charges are never the lowest together. In HSE06's charge +4 the passivant has left the vacancy's neighbours, and bonds only to N103. That charge's energies and levels are those of the open vacancy with the passivant beside it. In HSE06's charge +3 the passivant has left the vacancy's neighbours, and bonds only to N103. That charge's energies and levels are those of the open vacancy with the passivant beside it. In HSE06's charge +2 the passivant is beyond a covalent bond's length from every atom of the stack. With the passivant: In HSE06 these atoms have left their sites in the clean stack, by up to 1.7 Å: in charge 0, −1 and −2, H286. The energies and levels of such a charge include that rearrangement.", "HSE06": 0.46, "TASK": -0.11}]}, {"quantity": "the level +4/+2 with the passivant, in eV over the valence edge of Al₀.₂₅Ga₀.₇₅N", "methods_and_checks": ["Plane-wave PAW DFT, with waves that fade out about a cutoff of 510 eV and end at 561, the one k-point (¼, ¼, ¼) and 0.01 eV of Gaussian smearing. The meta-GGA r²SCAN and the screened hybrid HSE06 each relaxed all the atoms, at a fixed lattice. The learned potential PET-MAD proposed the forms. Each defect is in its lowest held charge, and a group such as OH is whole unless a note says otherwise. A layer's band edges are calculated apart, in the same functional on a k-mesh, and lined up by the potential at its inner atoms. They are the bulk material's, and lack a thin layer's confinement, though a monolayer's are those of the lone sheet. A crystal's have r²SCAN's shift from spin–orbit coupling, which nothing else has, and a glass's lie in the tails of its bands. Against 10 measured activation energies of H₂'s reaction with dangling bonds and of the H's loss, with zero-point terms, HSE06 was 0.35 eV off on average (16% of their size). That missed our marks, but beat predicting no change between like cases. The others' mean misses were: HISS 0.36 eV (17%), r²SCAN 0.39 eV (18%). At the Si and Ge of a channel, its barriers counted from H₂ in the gas were on average 0.33 eV too low (21%), and its energies to free an H atom 0.48 eV too high (18%). Some of the measured barriers count from H₂ dissolved in the oxide, which could move that first error by 0.1 eV (6%) either way. Those are all in Si, SiGe, SiC or SiO₂, and no other material's, passivant's or step's energy was checked. r²SCAN's anharmonic X–H stretches were on average 2.6% from 12 measured ones, some of them on free surfaces. That failed our check, as it did no better between like cases than predicting no change. Against 10 measured levels of dangling bonds at Si and SiC under SiO₂, HSE06 was 0.58 eV off on average (28% of the gap). That failed our check, as it did no better between like cases than predicting no change. On Si its +1/0 levels were on average 0.31 eV too low (28%), and its 0/−1 levels 0.13 eV too high (12%). On SiC those of a C adatom over a second-layer C, which may not be the measured centre, were 2.01 eV too high (62%). On the hollow site, which was tried afterwards, its +1/0 level was 0.43 eV too low (13%), and its 0/−1 level 0.92 eV too high (28%). Against 46 measured levels of main-group defects in bulk crystals, placed in the middle of such stacks' channels, HSE06 gave a value for 43, and was 0.13 eV off on average (7% of the gap). That missed our marks, but beat predicting no change between like cases. Against 24 measured levels of transition metals placed likewise, HSE06 was 0.18 eV off on average (13% of the gap). That passed our check. Against 9 measured levels in insulators, which are less surely assigned, HSE06 gave a value for 7, and was 0.54 eV off on average (8% of the insulator's calculated gap), mostly too low. That missed our marks, but beat predicting no change between like cases. Against 36 measured valence offsets at insulators, HSE06 was 0.73 eV off on average (36% of their size), mostly too low. That missed our marks, but beat predicting no change between like cases. HSE06's isotropic hyperfine couplings were a median of 22% from 9 measured ones. That missed our marks, but beat predicting no change between like cases. For Al₂O₃ on Al₀.₂₅Ga₀.₇₅N(0001), the HSE06 barrier for holes from Al₀.₂₅Ga₀.₇₅N into amorphous Al₂O₃, at its (0001) face, is 0.77 eV (77%) under the median of 2 laboratories' measurements. For Al₂O₃ on Al₀.₂₅Ga₀.₇₅N(0001), the HSE06 barrier for electrons from Al₀.₂₅Ga₀.₇₅N into amorphous Al₂O₃, at its (0001) face, is 0.64 eV (30%) under one laboratory's measurement. On Al₂O₃ on Al₀.₂₅Ga₀.₇₅N(0001): The disorder of so small a cell leaves a built-in field of about 0.6 V/nm in the film, in HSE06, which shifts its levels with depth. The Al₂O₃ has partly ordered, following the crystal, with its O in five planes, so it is no true glass, though its band edges are taken as the glass's."], "members": [{"member": "at a depth of 1.5 Å (N122, which was bonded to three Ga and one Al)", "note": "In HSE06's charge +4 the passivant has left the vacancy's neighbours, and bonds only to O171. The stack's own O155 lies within 1.2 Å of the vacant site, so that charge's energies and levels aren't those of an open vacancy. In HSE06's charge +3 the passivant has left the vacancy's neighbours, and bonds only to O152. The stack's own O155 lies within 1.2 Å of the vacant site, so that charge's energies and levels aren't those of an open vacancy. In HSE06's charge +2 the passivant has left the vacancy's neighbours, and bonds only to O152. The stack's own O155 lies within 1.2 Å of the vacant site, so that charge's energies and levels aren't those of an open vacancy. This site's other passivants may count from the higher form, so their energies needn't compare with these. Bare: In HSE06's charge +3, +2 and +1 a neighbouring O has moved into the vacant site and left its own, which makes another defect. So a level between such a charge and another joins two different defects. Bare: In HSE06 these atoms have left their sites in the clean stack, by up to 2.6 Å: in charge +3, O181. The energies and levels of such a charge include that rearrangement. With the passivant: In HSE06 these atoms have left their sites in the clean stack, by up to 3.1 Å: in charge +4, O181; in charge +3 and +2, O155; in charge 0, −1 and −2, H286. The energies and levels of such a charge include that rearrangement."}, {"member": "at a depth of 4.0 Å (N92, which was bonded to two Al and two Ga)", "note": "In HSE06's charge +4 the passivant has left the vacancy's neighbours, and bonds only to N103. That charge's energies and levels are those of the open vacancy with the passivant beside it. In HSE06's charge +3 the passivant has left the vacancy's neighbours, and bonds only to N103. That charge's energies and levels are those of the open vacancy with the passivant beside it. In HSE06's charge +2 the passivant is beyond a covalent bond's length from every atom of the stack. With the passivant: In HSE06 these atoms have left their sites in the clean stack, by up to 1.7 Å: in charge 0, −1 and −2, H286. The energies and levels of such a charge include that rearrangement.", "HSE06": -0.25, "HISS": 0.11, "TASK": -1.09}]}, {"quantity": "the level +3/+2 with the passivant, in eV over the valence edge of Al₀.₂₅Ga₀.₇₅N", "methods_and_checks": ["Plane-wave PAW DFT, with waves that fade out about a cutoff of 510 eV and end at 561, the one k-point (¼, ¼, ¼) and 0.01 eV of Gaussian smearing. The meta-GGA r²SCAN and the screened hybrid HSE06 each relaxed all the atoms, at a fixed lattice. The learned potential PET-MAD proposed the forms. Each defect is in its lowest held charge, and a group such as OH is whole unless a note says otherwise. A layer's band edges are calculated apart, in the same functional on a k-mesh, and lined up by the potential at its inner atoms. They are the bulk material's, and lack a thin layer's confinement, though a monolayer's are those of the lone sheet. A crystal's have r²SCAN's shift from spin–orbit coupling, which nothing else has, and a glass's lie in the tails of its bands. Against 10 measured activation energies of H₂'s reaction with dangling bonds and of the H's loss, with zero-point terms, HSE06 was 0.35 eV off on average (16% of their size). That missed our marks, but beat predicting no change between like cases. The others' mean misses were: HISS 0.36 eV (17%), r²SCAN 0.39 eV (18%). At the Si and Ge of a channel, its barriers counted from H₂ in the gas were on average 0.33 eV too low (21%), and its energies to free an H atom 0.48 eV too high (18%). Some of the measured barriers count from H₂ dissolved in the oxide, which could move that first error by 0.1 eV (6%) either way. Those are all in Si, SiGe, SiC or SiO₂, and no other material's, passivant's or step's energy was checked. r²SCAN's anharmonic X–H stretches were on average 2.6% from 12 measured ones, some of them on free surfaces. That failed our check, as it did no better between like cases than predicting no change. Against 10 measured levels of dangling bonds at Si and SiC under SiO₂, HSE06 was 0.58 eV off on average (28% of the gap). That failed our check, as it did no better between like cases than predicting no change. On Si its +1/0 levels were on average 0.31 eV too low (28%), and its 0/−1 levels 0.13 eV too high (12%). On SiC those of a C adatom over a second-layer C, which may not be the measured centre, were 2.01 eV too high (62%). On the hollow site, which was tried afterwards, its +1/0 level was 0.43 eV too low (13%), and its 0/−1 level 0.92 eV too high (28%). Against 46 measured levels of main-group defects in bulk crystals, placed in the middle of such stacks' channels, HSE06 gave a value for 43, and was 0.13 eV off on average (7% of the gap). That missed our marks, but beat predicting no change between like cases. Against 24 measured levels of transition metals placed likewise, HSE06 was 0.18 eV off on average (13% of the gap). That passed our check. Against 9 measured levels in insulators, which are less surely assigned, HSE06 gave a value for 7, and was 0.54 eV off on average (8% of the insulator's calculated gap), mostly too low. That missed our marks, but beat predicting no change between like cases. Against 36 measured valence offsets at insulators, HSE06 was 0.73 eV off on average (36% of their size), mostly too low. That missed our marks, but beat predicting no change between like cases. HSE06's isotropic hyperfine couplings were a median of 22% from 9 measured ones. That missed our marks, but beat predicting no change between like cases. For Al₂O₃ on Al₀.₂₅Ga₀.₇₅N(0001), the HSE06 barrier for holes from Al₀.₂₅Ga₀.₇₅N into amorphous Al₂O₃, at its (0001) face, is 0.77 eV (77%) under the median of 2 laboratories' measurements. For Al₂O₃ on Al₀.₂₅Ga₀.₇₅N(0001), the HSE06 barrier for electrons from Al₀.₂₅Ga₀.₇₅N into amorphous Al₂O₃, at its (0001) face, is 0.64 eV (30%) under one laboratory's measurement. On Al₂O₃ on Al₀.₂₅Ga₀.₇₅N(0001): The disorder of so small a cell leaves a built-in field of about 0.6 V/nm in the film, in HSE06, which shifts its levels with depth. The Al₂O₃ has partly ordered, following the crystal, with its O in five planes, so it is no true glass, though its band edges are taken as the glass's."], "members": [{"member": "at a depth of 1.5 Å (N122, which was bonded to three Ga and one Al)", "note": "In HSE06 these two charges are never the lowest together. In HSE06's charge +4 the passivant has left the vacancy's neighbours, and bonds only to O171. The stack's own O155 lies within 1.2 Å of the vacant site, so that charge's energies and levels aren't those of an open vacancy. In HSE06's charge +3 the passivant has left the vacancy's neighbours, and bonds only to O152. The stack's own O155 lies within 1.2 Å of the vacant site, so that charge's energies and levels aren't those of an open vacancy. In HSE06's charge +2 the passivant has left the vacancy's neighbours, and bonds only to O152. The stack's own O155 lies within 1.2 Å of the vacant site, so that charge's energies and levels aren't those of an open vacancy. This site's other passivants may count from the higher form, so their energies needn't compare with these. Bare: In HSE06's charge +3, +2 and +1 a neighbouring O has moved into the vacant site and left its own, which makes another defect. So a level between such a charge and another joins two different defects. Bare: In HSE06 these atoms have left their sites in the clean stack, by up to 2.6 Å: in charge +3, O181. The energies and levels of such a charge include that rearrangement. With the passivant: In HSE06 these atoms have left their sites in the clean stack, by up to 3.1 Å: in charge +4, O181; in charge +3 and +2, O155; in charge 0, −1 and −2, H286. The energies and levels of such a charge include that rearrangement."}, {"member": "at a depth of 4.0 Å (N92, which was bonded to two Al and two Ga)", "note": "In HSE06 these two charges are never the lowest together. In HSE06's charge +4 the passivant has left the vacancy's neighbours, and bonds only to N103. That charge's energies and levels are those of the open vacancy with the passivant beside it. In HSE06's charge +3 the passivant has left the vacancy's neighbours, and bonds only to N103. That charge's energies and levels are those of the open vacancy with the passivant beside it. In HSE06's charge +2 the passivant is beyond a covalent bond's length from every atom of the stack. With the passivant: In HSE06 these atoms have left their sites in the clean stack, by up to 1.7 Å: in charge 0, −1 and −2, H286. The energies and levels of such a charge include that rearrangement.", "HSE06": -0.96, "HISS": -0.65, "TASK": -2.08}]}, {"quantity": "the level +2/+1 with the passivant, in eV over the valence edge of Al₀.₂₅Ga₀.₇₅N", "methods_and_checks": ["Plane-wave PAW DFT, with waves that fade out about a cutoff of 510 eV and end at 561, the one k-point (¼, ¼, ¼) and 0.01 eV of Gaussian smearing. The meta-GGA r²SCAN and the screened hybrid HSE06 each relaxed all the atoms, at a fixed lattice. The learned potential PET-MAD proposed the forms. Each defect is in its lowest held charge, and a group such as OH is whole unless a note says otherwise. A layer's band edges are calculated apart, in the same functional on a k-mesh, and lined up by the potential at its inner atoms. They are the bulk material's, and lack a thin layer's confinement, though a monolayer's are those of the lone sheet. A crystal's have r²SCAN's shift from spin–orbit coupling, which nothing else has, and a glass's lie in the tails of its bands. Against 10 measured activation energies of H₂'s reaction with dangling bonds and of the H's loss, with zero-point terms, HSE06 was 0.35 eV off on average (16% of their size). That missed our marks, but beat predicting no change between like cases. The others' mean misses were: HISS 0.36 eV (17%), r²SCAN 0.39 eV (18%). At the Si and Ge of a channel, its barriers counted from H₂ in the gas were on average 0.33 eV too low (21%), and its energies to free an H atom 0.48 eV too high (18%). Some of the measured barriers count from H₂ dissolved in the oxide, which could move that first error by 0.1 eV (6%) either way. Those are all in Si, SiGe, SiC or SiO₂, and no other material's, passivant's or step's energy was checked. r²SCAN's anharmonic X–H stretches were on average 2.6% from 12 measured ones, some of them on free surfaces. That failed our check, as it did no better between like cases than predicting no change. Against 10 measured levels of dangling bonds at Si and SiC under SiO₂, HSE06 was 0.58 eV off on average (28% of the gap). That failed our check, as it did no better between like cases than predicting no change. On Si its +1/0 levels were on average 0.31 eV too low (28%), and its 0/−1 levels 0.13 eV too high (12%). On SiC those of a C adatom over a second-layer C, which may not be the measured centre, were 2.01 eV too high (62%). On the hollow site, which was tried afterwards, its +1/0 level was 0.43 eV too low (13%), and its 0/−1 level 0.92 eV too high (28%). Against 46 measured levels of main-group defects in bulk crystals, placed in the middle of such stacks' channels, HSE06 gave a value for 43, and was 0.13 eV off on average (7% of the gap). That missed our marks, but beat predicting no change between like cases. Against 24 measured levels of transition metals placed likewise, HSE06 was 0.18 eV off on average (13% of the gap). That passed our check. Against 9 measured levels in insulators, which are less surely assigned, HSE06 gave a value for 7, and was 0.54 eV off on average (8% of the insulator's calculated gap), mostly too low. That missed our marks, but beat predicting no change between like cases. Against 36 measured valence offsets at insulators, HSE06 was 0.73 eV off on average (36% of their size), mostly too low. That missed our marks, but beat predicting no change between like cases. HSE06's isotropic hyperfine couplings were a median of 22% from 9 measured ones. That missed our marks, but beat predicting no change between like cases. For Al₂O₃ on Al₀.₂₅Ga₀.₇₅N(0001), the HSE06 barrier for holes from Al₀.₂₅Ga₀.₇₅N into amorphous Al₂O₃, at its (0001) face, is 0.77 eV (77%) under the median of 2 laboratories' measurements. For Al₂O₃ on Al₀.₂₅Ga₀.₇₅N(0001), the HSE06 barrier for electrons from Al₀.₂₅Ga₀.₇₅N into amorphous Al₂O₃, at its (0001) face, is 0.64 eV (30%) under one laboratory's measurement. On Al₂O₃ on Al₀.₂₅Ga₀.₇₅N(0001): The disorder of so small a cell leaves a built-in field of about 0.6 V/nm in the film, in HSE06, which shifts its levels with depth. The Al₂O₃ has partly ordered, following the crystal, with its O in five planes, so it is no true glass, though its band edges are taken as the glass's."], "members": [{"member": "at a depth of 1.5 Å (N122, which was bonded to three Ga and one Al)", "note": "In HSE06 these two charges are never the lowest together. In HSE06's charge +4 the passivant has left the vacancy's neighbours, and bonds only to O171. The stack's own O155 lies within 1.2 Å of the vacant site, so that charge's energies and levels aren't those of an open vacancy. In HSE06's charge +3 the passivant has left the vacancy's neighbours, and bonds only to O152. The stack's own O155 lies within 1.2 Å of the vacant site, so that charge's energies and levels aren't those of an open vacancy. In HSE06's charge +2 the passivant has left the vacancy's neighbours, and bonds only to O152. The stack's own O155 lies within 1.2 Å of the vacant site, so that charge's energies and levels aren't those of an open vacancy. This site's other passivants may count from the higher form, so their energies needn't compare with these. Bare: In HSE06's charge +3, +2 and +1 a neighbouring O has moved into the vacant site and left its own, which makes another defect. So a level between such a charge and another joins two different defects. Bare: In HSE06 these atoms have left their sites in the clean stack, by up to 2.6 Å: in charge +3, O181. The energies and levels of such a charge include that rearrangement. With the passivant: In HSE06 these atoms have left their sites in the clean stack, by up to 3.1 Å: in charge +4, O181; in charge +3 and +2, O155; in charge 0, −1 and −2, H286. The energies and levels of such a charge include that rearrangement."}, {"member": "at a depth of 4.0 Å (N92, which was bonded to two Al and two Ga)", "note": "In HSE06 these two charges are never the lowest together. In HSE06's charge +4 the passivant has left the vacancy's neighbours, and bonds only to N103. That charge's energies and levels are those of the open vacancy with the passivant beside it. In HSE06's charge +3 the passivant has left the vacancy's neighbours, and bonds only to N103. That charge's energies and levels are those of the open vacancy with the passivant beside it. In HSE06's charge +2 the passivant is beyond a covalent bond's length from every atom of the stack. With the passivant: In HSE06 these atoms have left their sites in the clean stack, by up to 1.7 Å: in charge 0, −1 and −2, H286. The energies and levels of such a charge include that rearrangement.", "HSE06": 2.53, "TASK": 2.17}, {"member": "at a depth of 6.6 Å (N65, which was bonded to three Ga and one Al)", "note": "In HSE06 these two charges are never the lowest together. In HSE06's charge +2 the passivant is beyond a covalent bond's length from every atom of the stack.", "HSE06": 2.65, "TASK": 2.26, "r²SCAN": 2.0}]}, {"quantity": "the level +2/0 with the passivant, in eV over the valence edge of Al₀.₂₅Ga₀.₇₅N", "methods_and_checks": ["Plane-wave PAW DFT, with waves that fade out about a cutoff of 510 eV and end at 561, the one k-point (¼, ¼, ¼) and 0.01 eV of Gaussian smearing. The meta-GGA r²SCAN and the screened hybrid HSE06 each relaxed all the atoms, at a fixed lattice. The learned potential PET-MAD proposed the forms. Each defect is in its lowest held charge, and a group such as OH is whole unless a note says otherwise. A layer's band edges are calculated apart, in the same functional on a k-mesh, and lined up by the potential at its inner atoms. They are the bulk material's, and lack a thin layer's confinement, though a monolayer's are those of the lone sheet. A crystal's have r²SCAN's shift from spin–orbit coupling, which nothing else has, and a glass's lie in the tails of its bands. Against 10 measured activation energies of H₂'s reaction with dangling bonds and of the H's loss, with zero-point terms, HSE06 was 0.35 eV off on average (16% of their size). That missed our marks, but beat predicting no change between like cases. The others' mean misses were: HISS 0.36 eV (17%), r²SCAN 0.39 eV (18%). At the Si and Ge of a channel, its barriers counted from H₂ in the gas were on average 0.33 eV too low (21%), and its energies to free an H atom 0.48 eV too high (18%). Some of the measured barriers count from H₂ dissolved in the oxide, which could move that first error by 0.1 eV (6%) either way. Those are all in Si, SiGe, SiC or SiO₂, and no other material's, passivant's or step's energy was checked. r²SCAN's anharmonic X–H stretches were on average 2.6% from 12 measured ones, some of them on free surfaces. That failed our check, as it did no better between like cases than predicting no change. Against 10 measured levels of dangling bonds at Si and SiC under SiO₂, HSE06 was 0.58 eV off on average (28% of the gap). That failed our check, as it did no better between like cases than predicting no change. On Si its +1/0 levels were on average 0.31 eV too low (28%), and its 0/−1 levels 0.13 eV too high (12%). On SiC those of a C adatom over a second-layer C, which may not be the measured centre, were 2.01 eV too high (62%). On the hollow site, which was tried afterwards, its +1/0 level was 0.43 eV too low (13%), and its 0/−1 level 0.92 eV too high (28%). Against 46 measured levels of main-group defects in bulk crystals, placed in the middle of such stacks' channels, HSE06 gave a value for 43, and was 0.13 eV off on average (7% of the gap). That missed our marks, but beat predicting no change between like cases. Against 24 measured levels of transition metals placed likewise, HSE06 was 0.18 eV off on average (13% of the gap). That passed our check. Against 9 measured levels in insulators, which are less surely assigned, HSE06 gave a value for 7, and was 0.54 eV off on average (8% of the insulator's calculated gap), mostly too low. That missed our marks, but beat predicting no change between like cases. Against 36 measured valence offsets at insulators, HSE06 was 0.73 eV off on average (36% of their size), mostly too low. That missed our marks, but beat predicting no change between like cases. HSE06's isotropic hyperfine couplings were a median of 22% from 9 measured ones. That missed our marks, but beat predicting no change between like cases. For Al₂O₃ on Al₀.₂₅Ga₀.₇₅N(0001), the HSE06 barrier for holes from Al₀.₂₅Ga₀.₇₅N into amorphous Al₂O₃, at its (0001) face, is 0.77 eV (77%) under the median of 2 laboratories' measurements. For Al₂O₃ on Al₀.₂₅Ga₀.₇₅N(0001), the HSE06 barrier for electrons from Al₀.₂₅Ga₀.₇₅N into amorphous Al₂O₃, at its (0001) face, is 0.64 eV (30%) under one laboratory's measurement. On Al₂O₃ on Al₀.₂₅Ga₀.₇₅N(0001): The disorder of so small a cell leaves a built-in field of about 0.6 V/nm in the film, in HSE06, which shifts its levels with depth. The Al₂O₃ has partly ordered, following the crystal, with its O in five planes, so it is no true glass, though its band edges are taken as the glass's."], "members": [{"member": "at a depth of 1.5 Å (N122, which was bonded to three Ga and one Al)", "note": "In HSE06's charge +4 the passivant has left the vacancy's neighbours, and bonds only to O171. The stack's own O155 lies within 1.2 Å of the vacant site, so that charge's energies and levels aren't those of an open vacancy. In HSE06's charge +3 the passivant has left the vacancy's neighbours, and bonds only to O152. The stack's own O155 lies within 1.2 Å of the vacant site, so that charge's energies and levels aren't those of an open vacancy. In HSE06's charge +2 the passivant has left the vacancy's neighbours, and bonds only to O152. The stack's own O155 lies within 1.2 Å of the vacant site, so that charge's energies and levels aren't those of an open vacancy. This site's other passivants may count from the higher form, so their energies needn't compare with these. Bare: In HSE06's charge +3, +2 and +1 a neighbouring O has moved into the vacant site and left its own, which makes another defect. So a level between such a charge and another joins two different defects. Bare: In HSE06 these atoms have left their sites in the clean stack, by up to 2.6 Å: in charge +3, O181. The energies and levels of such a charge include that rearrangement. With the passivant: In HSE06 these atoms have left their sites in the clean stack, by up to 3.1 Å: in charge +4, O181; in charge +3 and +2, O155; in charge 0, −1 and −2, H286. The energies and levels of such a charge include that rearrangement."}, {"member": "at a depth of 4.0 Å (N92, which was bonded to two Al and two Ga)", "note": "In HSE06's charge +4 the passivant has left the vacancy's neighbours, and bonds only to N103. That charge's energies and levels are those of the open vacancy with the passivant beside it. In HSE06's charge +3 the passivant has left the vacancy's neighbours, and bonds only to N103. That charge's energies and levels are those of the open vacancy with the passivant beside it. In HSE06's charge +2 the passivant is beyond a covalent bond's length from every atom of the stack. With the passivant: In HSE06 these atoms have left their sites in the clean stack, by up to 1.7 Å: in charge 0, −1 and −2, H286. The energies and levels of such a charge include that rearrangement.", "HSE06": 2.25, "HISS": 2.74, "TASK": 1.84, "r²SCAN": 1.66}, {"member": "at a depth of 6.6 Å (N65, which was bonded to three Ga and one Al)", "note": "In HSE06's charge +2 the passivant is beyond a covalent bond's length from every atom of the stack.", "HSE06": 2.4, "HISS": 2.88, "r²SCAN": 1.8}]}, {"quantity": "the level +1/0 with the passivant, in eV over the valence edge of Al₀.₂₅Ga₀.₇₅N", "methods_and_checks": ["Plane-wave PAW DFT, with waves that fade out about a cutoff of 510 eV and end at 561, the one k-point (¼, ¼, ¼) and 0.01 eV of Gaussian smearing. The meta-GGA r²SCAN and the screened hybrid HSE06 each relaxed all the atoms, at a fixed lattice. The learned potential PET-MAD proposed the forms. Each defect is in its lowest held charge, and a group such as OH is whole unless a note says otherwise. A layer's band edges are calculated apart, in the same functional on a k-mesh, and lined up by the potential at its inner atoms. They are the bulk material's, and lack a thin layer's confinement, though a monolayer's are those of the lone sheet. A crystal's have r²SCAN's shift from spin–orbit coupling, which nothing else has, and a glass's lie in the tails of its bands. Against 10 measured activation energies of H₂'s reaction with dangling bonds and of the H's loss, with zero-point terms, HSE06 was 0.35 eV off on average (16% of their size). That missed our marks, but beat predicting no change between like cases. The others' mean misses were: HISS 0.36 eV (17%), r²SCAN 0.39 eV (18%). At the Si and Ge of a channel, its barriers counted from H₂ in the gas were on average 0.33 eV too low (21%), and its energies to free an H atom 0.48 eV too high (18%). Some of the measured barriers count from H₂ dissolved in the oxide, which could move that first error by 0.1 eV (6%) either way. Those are all in Si, SiGe, SiC or SiO₂, and no other material's, passivant's or step's energy was checked. r²SCAN's anharmonic X–H stretches were on average 2.6% from 12 measured ones, some of them on free surfaces. That failed our check, as it did no better between like cases than predicting no change. Against 10 measured levels of dangling bonds at Si and SiC under SiO₂, HSE06 was 0.58 eV off on average (28% of the gap). That failed our check, as it did no better between like cases than predicting no change. On Si its +1/0 levels were on average 0.31 eV too low (28%), and its 0/−1 levels 0.13 eV too high (12%). On SiC those of a C adatom over a second-layer C, which may not be the measured centre, were 2.01 eV too high (62%). On the hollow site, which was tried afterwards, its +1/0 level was 0.43 eV too low (13%), and its 0/−1 level 0.92 eV too high (28%). Against 46 measured levels of main-group defects in bulk crystals, placed in the middle of such stacks' channels, HSE06 gave a value for 43, and was 0.13 eV off on average (7% of the gap). That missed our marks, but beat predicting no change between like cases. Against 24 measured levels of transition metals placed likewise, HSE06 was 0.18 eV off on average (13% of the gap). That passed our check. Against 9 measured levels in insulators, which are less surely assigned, HSE06 gave a value for 7, and was 0.54 eV off on average (8% of the insulator's calculated gap), mostly too low. That missed our marks, but beat predicting no change between like cases. Against 36 measured valence offsets at insulators, HSE06 was 0.73 eV off on average (36% of their size), mostly too low. That missed our marks, but beat predicting no change between like cases. HSE06's isotropic hyperfine couplings were a median of 22% from 9 measured ones. That missed our marks, but beat predicting no change between like cases. For Al₂O₃ on Al₀.₂₅Ga₀.₇₅N(0001), the HSE06 barrier for holes from Al₀.₂₅Ga₀.₇₅N into amorphous Al₂O₃, at its (0001) face, is 0.77 eV (77%) under the median of 2 laboratories' measurements. For Al₂O₃ on Al₀.₂₅Ga₀.₇₅N(0001), the HSE06 barrier for electrons from Al₀.₂₅Ga₀.₇₅N into amorphous Al₂O₃, at its (0001) face, is 0.64 eV (30%) under one laboratory's measurement. On Al₂O₃ on Al₀.₂₅Ga₀.₇₅N(0001): The disorder of so small a cell leaves a built-in field of about 0.6 V/nm in the film, in HSE06, which shifts its levels with depth. The Al₂O₃ has partly ordered, following the crystal, with its O in five planes, so it is no true glass, though its band edges are taken as the glass's."], "members": [{"member": "at a depth of 1.5 Å (N122, which was bonded to three Ga and one Al)", "note": "In HSE06 these two charges are never the lowest together. In HSE06's charge +4 the passivant has left the vacancy's neighbours, and bonds only to O171. The stack's own O155 lies within 1.2 Å of the vacant site, so that charge's energies and levels aren't those of an open vacancy. In HSE06's charge +3 the passivant has left the vacancy's neighbours, and bonds only to O152. The stack's own O155 lies within 1.2 Å of the vacant site, so that charge's energies and levels aren't those of an open vacancy. In HSE06's charge +2 the passivant has left the vacancy's neighbours, and bonds only to O152. The stack's own O155 lies within 1.2 Å of the vacant site, so that charge's energies and levels aren't those of an open vacancy. This site's other passivants may count from the higher form, so their energies needn't compare with these. Bare: In HSE06's charge +3, +2 and +1 a neighbouring O has moved into the vacant site and left its own, which makes another defect. So a level between such a charge and another joins two different defects. Bare: In HSE06 these atoms have left their sites in the clean stack, by up to 2.6 Å: in charge +3, O181. The energies and levels of such a charge include that rearrangement. With the passivant: In HSE06 these atoms have left their sites in the clean stack, by up to 3.1 Å: in charge +4, O181; in charge +3 and +2, O155; in charge 0, −1 and −2, H286. The energies and levels of such a charge include that rearrangement.", "HSE06": 1.93, "HISS": 2.41, "TASK": 1.48, "r²SCAN": 1.39}, {"member": "at a depth of 4.0 Å (N92, which was bonded to two Al and two Ga)", "note": "In HSE06 these two charges are never the lowest together. In HSE06's charge +4 the passivant has left the vacancy's neighbours, and bonds only to N103. That charge's energies and levels are those of the open vacancy with the passivant beside it. In HSE06's charge +3 the passivant has left the vacancy's neighbours, and bonds only to N103. That charge's energies and levels are those of the open vacancy with the passivant beside it. In HSE06's charge +2 the passivant is beyond a covalent bond's length from every atom of the stack. With the passivant: In HSE06 these atoms have left their sites in the clean stack, by up to 1.7 Å: in charge 0, −1 and −2, H286. The energies and levels of such a charge include that rearrangement.", "HISS": 2.46, "TASK": 1.5, "r²SCAN": 1.43}, {"member": "at a depth of 6.6 Å (N65, which was bonded to three Ga and one Al)", "note": "In HSE06 these two charges are never the lowest together. In HSE06's charge +2 the passivant is beyond a covalent bond's length from every atom of the stack.", "HSE06": 2.15, "TASK": 1.69}]}, {"quantity": "the level 0/−1 with the passivant, in eV over the valence edge of Al₀.₂₅Ga₀.₇₅N", "methods_and_checks": ["Plane-wave PAW DFT, with waves that fade out about a cutoff of 510 eV and end at 561, the one k-point (¼, ¼, ¼) and 0.01 eV of Gaussian smearing. The meta-GGA r²SCAN and the screened hybrid HSE06 each relaxed all the atoms, at a fixed lattice. The learned potential PET-MAD proposed the forms. Each defect is in its lowest held charge, and a group such as OH is whole unless a note says otherwise. A layer's band edges are calculated apart, in the same functional on a k-mesh, and lined up by the potential at its inner atoms. They are the bulk material's, and lack a thin layer's confinement, though a monolayer's are those of the lone sheet. A crystal's have r²SCAN's shift from spin–orbit coupling, which nothing else has, and a glass's lie in the tails of its bands. Against 10 measured activation energies of H₂'s reaction with dangling bonds and of the H's loss, with zero-point terms, HSE06 was 0.35 eV off on average (16% of their size). That missed our marks, but beat predicting no change between like cases. The others' mean misses were: HISS 0.36 eV (17%), r²SCAN 0.39 eV (18%). At the Si and Ge of a channel, its barriers counted from H₂ in the gas were on average 0.33 eV too low (21%), and its energies to free an H atom 0.48 eV too high (18%). Some of the measured barriers count from H₂ dissolved in the oxide, which could move that first error by 0.1 eV (6%) either way. Those are all in Si, SiGe, SiC or SiO₂, and no other material's, passivant's or step's energy was checked. r²SCAN's anharmonic X–H stretches were on average 2.6% from 12 measured ones, some of them on free surfaces. That failed our check, as it did no better between like cases than predicting no change. Against 10 measured levels of dangling bonds at Si and SiC under SiO₂, HSE06 was 0.58 eV off on average (28% of the gap). That failed our check, as it did no better between like cases than predicting no change. On Si its +1/0 levels were on average 0.31 eV too low (28%), and its 0/−1 levels 0.13 eV too high (12%). On SiC those of a C adatom over a second-layer C, which may not be the measured centre, were 2.01 eV too high (62%). On the hollow site, which was tried afterwards, its +1/0 level was 0.43 eV too low (13%), and its 0/−1 level 0.92 eV too high (28%). Against 46 measured levels of main-group defects in bulk crystals, placed in the middle of such stacks' channels, HSE06 gave a value for 43, and was 0.13 eV off on average (7% of the gap). That missed our marks, but beat predicting no change between like cases. Against 24 measured levels of transition metals placed likewise, HSE06 was 0.18 eV off on average (13% of the gap). That passed our check. Against 9 measured levels in insulators, which are less surely assigned, HSE06 gave a value for 7, and was 0.54 eV off on average (8% of the insulator's calculated gap), mostly too low. That missed our marks, but beat predicting no change between like cases. Against 36 measured valence offsets at insulators, HSE06 was 0.73 eV off on average (36% of their size), mostly too low. That missed our marks, but beat predicting no change between like cases. HSE06's isotropic hyperfine couplings were a median of 22% from 9 measured ones. That missed our marks, but beat predicting no change between like cases. For Al₂O₃ on Al₀.₂₅Ga₀.₇₅N(0001), the HSE06 barrier for holes from Al₀.₂₅Ga₀.₇₅N into amorphous Al₂O₃, at its (0001) face, is 0.77 eV (77%) under the median of 2 laboratories' measurements. For Al₂O₃ on Al₀.₂₅Ga₀.₇₅N(0001), the HSE06 barrier for electrons from Al₀.₂₅Ga₀.₇₅N into amorphous Al₂O₃, at its (0001) face, is 0.64 eV (30%) under one laboratory's measurement. On Al₂O₃ on Al₀.₂₅Ga₀.₇₅N(0001): The disorder of so small a cell leaves a built-in field of about 0.6 V/nm in the film, in HSE06, which shifts its levels with depth. The Al₂O₃ has partly ordered, following the crystal, with its O in five planes, so it is no true glass, though its band edges are taken as the glass's."], "members": [{"member": "at a depth of 1.5 Å (N122, which was bonded to three Ga and one Al)", "note": "In HSE06 these two charges are never the lowest together. In HSE06's charge +4 the passivant has left the vacancy's neighbours, and bonds only to O171. The stack's own O155 lies within 1.2 Å of the vacant site, so that charge's energies and levels aren't those of an open vacancy. In HSE06's charge +3 the passivant has left the vacancy's neighbours, and bonds only to O152. The stack's own O155 lies within 1.2 Å of the vacant site, so that charge's energies and levels aren't those of an open vacancy. In HSE06's charge +2 the passivant has left the vacancy's neighbours, and bonds only to O152. The stack's own O155 lies within 1.2 Å of the vacant site, so that charge's energies and levels aren't those of an open vacancy. This site's other passivants may count from the higher form, so their energies needn't compare with these. Bare: In HSE06's charge +3, +2 and +1 a neighbouring O has moved into the vacant site and left its own, which makes another defect. So a level between such a charge and another joins two different defects. Bare: In HSE06 these atoms have left their sites in the clean stack, by up to 2.6 Å: in charge +3, O181. The energies and levels of such a charge include that rearrangement. With the passivant: In HSE06 these atoms have left their sites in the clean stack, by up to 3.1 Å: in charge +4, O181; in charge +3 and +2, O155; in charge 0, −1 and −2, H286. The energies and levels of such a charge include that rearrangement.", "HSE06": 3.85, "HISS": 4.46, "TASK": 3.53, "r²SCAN": 3.21}, {"member": "at a depth of 4.0 Å (N92, which was bonded to two Al and two Ga)", "note": "In HSE06's charge +4 the passivant has left the vacancy's neighbours, and bonds only to N103. That charge's energies and levels are those of the open vacancy with the passivant beside it. In HSE06's charge +3 the passivant has left the vacancy's neighbours, and bonds only to N103. That charge's energies and levels are those of the open vacancy with the passivant beside it. In HSE06's charge +2 the passivant is beyond a covalent bond's length from every atom of the stack. With the passivant: In HSE06 these atoms have left their sites in the clean stack, by up to 1.7 Å: in charge 0, −1 and −2, H286. The energies and levels of such a charge include that rearrangement.", "HSE06": 3.95, "HISS": 4.52, "TASK": 3.64, "r²SCAN": 3.3}, {"member": "at a depth of 6.6 Å (N65, which was bonded to three Ga and one Al)", "note": "In HSE06's charge +2 the passivant is beyond a covalent bond's length from every atom of the stack.", "HSE06": 4.05, "HISS": 4.63, "TASK": 3.78, "r²SCAN": 3.4}], "agreement": {"margin": 0.05, "HISS against HSE06": {"on_each_member's_sign": {"agree": 3, "disagree": 0}, "on_each_pair's_order": {"agree": 3, "disagree": 0}, "mean_difference": 0.587, "mean_absolute_difference_as_percent_of_the_mean_size": 14.9, "mean_absolute_difference_in_changes_between_members_as_percent_of_their_mean_size": 20.0}, "TASK against HSE06": {"on_each_member's_sign": {"agree": 3, "disagree": 0}, "on_each_pair's_order": {"agree": 3, "disagree": 0}, "mean_difference": -0.3, "mean_absolute_difference_as_percent_of_the_mean_size": 7.6, "mean_absolute_difference_in_changes_between_members_as_percent_of_their_mean_size": 25.0}, "r²SCAN against HSE06": {"on_each_member's_sign": {"agree": 3, "disagree": 0}, "on_each_pair's_order": {"agree": 3, "disagree": 0}, "mean_difference": -0.647, "mean_absolute_difference_as_percent_of_the_mean_size": 16.4, "mean_absolute_difference_in_changes_between_members_as_percent_of_their_mean_size": 5.0}}}, {"quantity": "the level −1/−2 with the passivant, in eV over the valence edge of Al₀.₂₅Ga₀.₇₅N", "methods_and_checks": ["Plane-wave PAW DFT, with waves that fade out about a cutoff of 510 eV and end at 561, the one k-point (¼, ¼, ¼) and 0.01 eV of Gaussian smearing. The meta-GGA r²SCAN and the screened hybrid HSE06 each relaxed all the atoms, at a fixed lattice. The learned potential PET-MAD proposed the forms. Each defect is in its lowest held charge, and a group such as OH is whole unless a note says otherwise. A layer's band edges are calculated apart, in the same functional on a k-mesh, and lined up by the potential at its inner atoms. They are the bulk material's, and lack a thin layer's confinement, though a monolayer's are those of the lone sheet. A crystal's have r²SCAN's shift from spin–orbit coupling, which nothing else has, and a glass's lie in the tails of its bands. Against 10 measured activation energies of H₂'s reaction with dangling bonds and of the H's loss, with zero-point terms, HSE06 was 0.35 eV off on average (16% of their size). That missed our marks, but beat predicting no change between like cases. The others' mean misses were: HISS 0.36 eV (17%), r²SCAN 0.39 eV (18%). At the Si and Ge of a channel, its barriers counted from H₂ in the gas were on average 0.33 eV too low (21%), and its energies to free an H atom 0.48 eV too high (18%). Some of the measured barriers count from H₂ dissolved in the oxide, which could move that first error by 0.1 eV (6%) either way. Those are all in Si, SiGe, SiC or SiO₂, and no other material's, passivant's or step's energy was checked. r²SCAN's anharmonic X–H stretches were on average 2.6% from 12 measured ones, some of them on free surfaces. That failed our check, as it did no better between like cases than predicting no change. Against 10 measured levels of dangling bonds at Si and SiC under SiO₂, HSE06 was 0.58 eV off on average (28% of the gap). That failed our check, as it did no better between like cases than predicting no change. On Si its +1/0 levels were on average 0.31 eV too low (28%), and its 0/−1 levels 0.13 eV too high (12%). On SiC those of a C adatom over a second-layer C, which may not be the measured centre, were 2.01 eV too high (62%). On the hollow site, which was tried afterwards, its +1/0 level was 0.43 eV too low (13%), and its 0/−1 level 0.92 eV too high (28%). Against 46 measured levels of main-group defects in bulk crystals, placed in the middle of such stacks' channels, HSE06 gave a value for 43, and was 0.13 eV off on average (7% of the gap). That missed our marks, but beat predicting no change between like cases. Against 24 measured levels of transition metals placed likewise, HSE06 was 0.18 eV off on average (13% of the gap). That passed our check. Against 9 measured levels in insulators, which are less surely assigned, HSE06 gave a value for 7, and was 0.54 eV off on average (8% of the insulator's calculated gap), mostly too low. That missed our marks, but beat predicting no change between like cases. Against 36 measured valence offsets at insulators, HSE06 was 0.73 eV off on average (36% of their size), mostly too low. That missed our marks, but beat predicting no change between like cases. HSE06's isotropic hyperfine couplings were a median of 22% from 9 measured ones. That missed our marks, but beat predicting no change between like cases. For Al₂O₃ on Al₀.₂₅Ga₀.₇₅N(0001), the HSE06 barrier for holes from Al₀.₂₅Ga₀.₇₅N into amorphous Al₂O₃, at its (0001) face, is 0.77 eV (77%) under the median of 2 laboratories' measurements. For Al₂O₃ on Al₀.₂₅Ga₀.₇₅N(0001), the HSE06 barrier for electrons from Al₀.₂₅Ga₀.₇₅N into amorphous Al₂O₃, at its (0001) face, is 0.64 eV (30%) under one laboratory's measurement. On Al₂O₃ on Al₀.₂₅Ga₀.₇₅N(0001): The disorder of so small a cell leaves a built-in field of about 0.6 V/nm in the film, in HSE06, which shifts its levels with depth. The Al₂O₃ has partly ordered, following the crystal, with its O in five planes, so it is no true glass, though its band edges are taken as the glass's."], "members": [{"member": "at a depth of 1.5 Å (N122, which was bonded to three Ga and one Al)", "note": "In HSE06 these two charges are never the lowest together. In HSE06's charge +4 the passivant has left the vacancy's neighbours, and bonds only to O171. The stack's own O155 lies within 1.2 Å of the vacant site, so that charge's energies and levels aren't those of an open vacancy. In HSE06's charge +3 the passivant has left the vacancy's neighbours, and bonds only to O152. The stack's own O155 lies within 1.2 Å of the vacant site, so that charge's energies and levels aren't those of an open vacancy. In HSE06's charge +2 the passivant has left the vacancy's neighbours, and bonds only to O152. The stack's own O155 lies within 1.2 Å of the vacant site, so that charge's energies and levels aren't those of an open vacancy. This site's other passivants may count from the higher form, so their energies needn't compare with these. Bare: In HSE06's charge +3, +2 and +1 a neighbouring O has moved into the vacant site and left its own, which makes another defect. So a level between such a charge and another joins two different defects. Bare: In HSE06 these atoms have left their sites in the clean stack, by up to 2.6 Å: in charge +3, O181. The energies and levels of such a charge include that rearrangement. With the passivant: In HSE06 these atoms have left their sites in the clean stack, by up to 3.1 Å: in charge +4, O181; in charge +3 and +2, O155; in charge 0, −1 and −2, H286. The energies and levels of such a charge include that rearrangement.", "HSE06": 3.68, "HISS": 4.21, "TASK": 3.3}, {"member": "at a depth of 4.0 Å (N92, which was bonded to two Al and two Ga)", "note": "In HSE06's charge +4 the passivant has left the vacancy's neighbours, and bonds only to N103. That charge's energies and levels are those of the open vacancy with the passivant beside it. In HSE06's charge +3 the passivant has left the vacancy's neighbours, and bonds only to N103. That charge's energies and levels are those of the open vacancy with the passivant beside it. In HSE06's charge +2 the passivant is beyond a covalent bond's length from every atom of the stack. With the passivant: In HSE06 these atoms have left their sites in the clean stack, by up to 1.7 Å: in charge 0, −1 and −2, H286. The energies and levels of such a charge include that rearrangement.", "HSE06": 4.04, "HISS": 4.62, "TASK": 3.68, "r²SCAN": 3.48}]}]}